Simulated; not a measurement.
{"formula": "CaLaMnFeO6", "space_group": "Pc", "property": "a calculation that gave no result", "of": {"calculation": "magnetocrystalline anisotropy", "settings": {"functional": "r2SCAN", "self-consistent": false}}, "method": {"name": "magnetocrystalline anisotropy, for the crystal as relaxed in r²SCAN+U (U = 1.7 eV on Mn and 2.5 eV on Fe)", "program": "dft"}, "notes": ["The remaining notes are on the crystal's structure and ground state.", "In our tests on oxides, the gap in r²SCAN with a U missed measured ones by 0.5 eV on average, and was about as often too wide as too narrow.", "r²SCAN+U can choose the wrong magnetic order, or give one to a crystal that really has none."], "caution": "The crystal's structure or ground state is in some doubt; see the notes after the results.", "structure": {"cell": {"a": 5.427, "b": 5.438, "c": 9.385, "beta": 125.24}, "sites": [["Ca", "2a", 0, 0.2145, 0], ["La", "2a", 0.4877, 0.273, 0.4997], ["Mn", "2a", 0.2423, 0.2502, 0.7503], ["Fe", "2a", 0.7414, 0.2509, 0.2491], ["O", "2a", 0.0023, 0.4616, 0.7877], ["O", "2a", 0.0575, 0.0228, 0.2826], ["O", "2a", 0.4146, 0.472, 0.2118], ["O", "2a", 0.4812, 0.0319, 0.7174], ["O", "2a", 0.5588, 0.2595, 0.9944], ["O", "2a", 0.9363, 0.2359, 0.5051]], "relaxed_in": "r²SCAN+U (U = 1.7 eV on Mn and 2.5 eV on Fe)", "starting_structure": "a calculated one from the Materials Project"}, "ground_state": {"method": "r²SCAN+U", "program": "dft", "energy_above_hull_meV_per_atom": 0, "magnetic_order": "ferromagnetic"}, "notes_on_the_results": {"notes": ["The anisotropy is not settled, since the spins' response to spin–orbit coupling comes out unstable. An unstable response may be the method's fault, or the calculated collinear order may be no minimum.", "The remaining notes are on the crystal's structure and ground state.", "The gap depends on the magnetic order: on the k-points of the final runs in r²SCAN+U, an order with opposed spins at +18.5 meV per Mn or Fe atom has a gap about 0.4 eV wider than the given order's."]}, "run_times": {"this_calculation": ["r²SCAN single point with force-theorem magnetic anisotropy, stopped by an error, 3 runs (20 atoms, 54 k-points, spin-polarised): 57 to 86 s each on 16 vCPUs (AMD EPYC), summing to 3.6 min."]}}